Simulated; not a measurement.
{"formula": "Na3Ga(HPO4)(PO4)(OH)", "space_group": "C2/m", "property": "Seebeck coefficient against doping and temperature", "of": {"carriers": "holes"}, "method": {"name": "Boltzmann equation at a constant relaxation time, on r²SCAN's bands with spin–orbit coupling", "program": "The DFT code and BoltzTraP2 26.3.1", "known_error": "In our only tests with gaps over 1 eV in r²SCAN, on three oxides and TiCoSb, whose gaps reach 2.2 eV, it fell short of all 14 measured coefficients, typically by a third."}, "notes": ["BoltzTraP2 interpolated the bands from 93 k-points that symmetry leaves distinct, and misses further points near the edges by about 1 meV.", "Each mass is that of one parabolic band with as many holes and the same conductivity or Seebeck coefficient.", "The values without an axis are for grains of all orientations side by side. In so low a symmetry the axes are the conductivity's principal ones, which are found anew at each doping and temperature.", "While one sign of carrier conducts, the coefficient depends on how the relaxation time changes with energy, and not on its length. The second set of values has scattering in proportion to the density of states, which in doped crystals missed measurements by more, nearly always falling short, and sometimes had the wrong sign.", "Doping only moves the Fermi level in the static crystal's bands, which is crude at 10²¹ per cm³. Phonon drag and polarons are left out, and whether the crystal can be so doped or so heated isn't calculated.", "The remaining notes are on the crystal's structure and ground state.", "The gap in r²SCAN is typically 20 to 30% too narrow, by our tests."], "caution": "Some of these results are doubtful; see the notes after them.", "structure": {"cell": {"a": 15.384, "b": 7.151, "c": 7.031, "beta": 96.48}, "sites": [["Na", "4e", 0.25, 0.25, 0], ["Na", "4h", 0, 0.2358, 0.5], ["Na", "4i", 0.3873, 0, 0.789], ["Ga", "4f", 0.25, 0.25, 0.5], ["H", "4i", 0.0588, 0, 0.893], ["H", "4i", 0.189, 0, 0.6827], ["P", "4i", 0.1188, 0, 0.2015], ["P", "4i", 0.3799, 0, 0.2743], ["O", "4i", 0.0269, 0, 0.2605], ["O", "4i", 0.117, 0, 0.974], ["O", "4i", 0.2411, 0, 0.6179], ["O", "4i", 0.3332, 0, 0.072], ["O", "4i", 0.4786, 0, 0.2829], ["O", "8j", 0.147, 0.3227, 0.6148], ["O", "8j", 0.17, 0.178, 0.2648]], "relaxed_in": "r²SCAN", "starting_structure": "a calculated one from the Materials Project"}, "values": {"net_doping_per_cm3": [1e+18, 1e+19, 1e+20, 1e+21], "seebeck_coefficient_microvolt_per_K": {"300 K": [738, 540, 340, 128], "600 K": [767, 569, 370, 167], "900 K": [810, 612, 414, 219]}, "seebeck_coefficient_with_scattering_by_density_of_states_microvolt_per_K": {"300 K": [739, 541, 342, 136], "600 K": [790, 592, 393, 196], "900 K": [834, 635, 437, 242]}, "seebeck_coefficient_by_axis_microvolt_per_K": {"best conducting": {"300 K": [743, 544, 345, 133], "600 K": [770, 572, 372, 169], "900 K": [814, 616, 418, 223]}, "second": {"300 K": [731, 533, 333, 121], "600 K": [744, 546, 346, 137], "900 K": [782, 584, 387, 216]}, "third": {"300 K": [742, 544, 344, 132], "600 K": [803, 605, 407, 212], "900 K": [839, 640, 441, 213]}}, "conductivity_over_relaxation_time_1e18_per_ohm_m_s": {"300 K": [0.00073, 0.0073, 0.072, 0.61], "600 K": [0.00042, 0.0042, 0.041, 0.36], "900 K": [0.00033, 0.0033, 0.032, 0.29]}, "conductivity_over_relaxation_time_by_axis_1e18_per_ohm_m_s": {"best conducting": {"300 K": [0.001, 0.01, 0.1, 0.87], "600 K": [0.00061, 0.0061, 0.06, 0.53], "900 K": [0.00048, 0.0048, 0.048, 0.44]}, "second": {"300 K": [0.00081, 0.0081, 0.079, 0.65], "600 K": [0.00042, 0.0042, 0.041, 0.34], "900 K": [0.00028, 0.0028, 0.028, 0.25]}, "third": {"300 K": [0.00035, 0.0035, 0.034, 0.29], "600 K": [0.00023, 0.0023, 0.023, 0.2], "900 K": [0.00021, 0.0021, 0.021, 0.2]}}, "fermi_level_below_the_valence_band_top_eV": {"300 K": [-0.19, -0.13, -0.07, -0.01], "600 K": [-0.41, -0.29, -0.17, -0.04], "900 K": [-0.64, -0.46, -0.28, -0.09]}, "conductivity_mass_in_electron_masses": {"300 K": [39, 39, 39, 47], "600 K": [67, 67, 68, 79], "900 K": [87, 87, 87, 96]}, "seebeck_mass_in_electron_masses": {"300 K": [6.7, 6.7, 6.5, 4.9], "600 K": [4.2, 4.2, 4.1, 3.6], "900 K": [3.9, 3.9, 3.9, 3.8]}, "highest_power_factor_over_relaxation_time_1e10_W_per_m_K2_s": {"300 K": 1.3, "600 K": 1.0, "900 K": 1.4}, "doping_at_that_power_factor_per_cm3": {"300 K": 5e+20, "600 K": 7e+20, "900 K": 1e+21}, "seebeck_coefficient_at_that_power_factor_microvolt_per_K": {"300 K": 199, "600 K": 201, "900 K": 219}, "gap_of_these_bands_eV": 4.92}, "ground_state": {"method": "r²SCAN", "program": "dft", "energy_above_hull_meV_per_atom": 0, "magnetic_order": "none"}, "notes_on_the_results": {"notes": ["The holes are so heavy that they may hop rather than move in bands, which the calculation assumes.", "The bands have a gap of 4.92 eV, against a gap of 4.92 eV without spin–orbit coupling.", "Within 0.3 eV of their top, the valence bands have maxima at the zone-boundary point k = (0.5, 0.5, 0) (one valley), at the zone-boundary point k = (1, 0, −0.5) (one valley, 0.17 eV lower) and at the zone-boundary point k = (1, 0, 0) (one valley, 0.28 eV lower). Here k is in the reciprocal axes of the conventional cell. Valleys with a barrier of under 15 meV between them count as one.", "The highest power factor is sought among the dopings of 10¹⁷ to 10²¹ per cm³ that give the coefficient the carriers' own sign, and leave the Fermi level within 0.5 eV of the gap. At 900 K it is still rising at one of those limits."]}, "run_times": {"this_property": ["r²SCAN+SOC single point with band energies, 3 runs (34 atoms, 36 k-points): from 31 s (bands at 14 k-points) to 47 s (bands at 37 k-points) on 16 vCPUs, summing to 2.0 min.", "BoltzTraP2, band interpolation and Boltzmann transport (34 atoms, 10 bands, 93 irreducible k-points): 6 s on 4 vCPUs (AMD EPYC).", "BoltzTraP2, band interpolation and search for valleys (34 atoms, 10 bands, 93 irreducible k-points): 3 s on 4 vCPUs (AMD EPYC).", "Together these used 33 vCPU-minutes."]}}